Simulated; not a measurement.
{"formula": "InTaO4", "space_group": "P2/c", "property": "the gap in a hybrid made for molecules, with unscreened exchange at long range", "method": {"name": "a long-range corrected hybrid, starting from the crystal as relaxed in r²SCAN", "program": "dft", "settings": {"hybrid": "CAM-B3LYP"}, "run_in": "CAM-B3LYP", "as_run": ["The DFT code calculated the crystal as relaxed in r²SCAN, with no atom moved, in CAM-B3LYP, which has 19% exact exchange at short range and 65% at long range, with parameters fitted to molecules."], "in_general": "CAM-B3LYP (Yanai et al., 2004) and LC-ωPBE (Vydrov and Scuseria, 2006) lack a crystal's screening. Spin–orbit coupling and zero-point motion are left out. Allowing for those, in our tests CAM-B3LYP's gaps were 1 to 3 eV too wide in semiconductors and main-group oxides, and LC-ωPBE's 4 to 5, reaching 5 and 7 with partly filled d shells. CAM-B3LYP was within about 1 eV in alkali halides and alkaline-earth fluorides. The DFT code gives the levels and the moments. Our own scripts find the band edges, taking levels between the k-mesh's points from a like hybrid of shorter range."}, "notes": ["The DFT code calculated the crystal as relaxed in r²SCAN, with no atom moved, in CAM-B3LYP, which has 19% exact exchange at short range and 65% at long range, with parameters fitted to molecules."], "values": {"band_gap_by_CAM-B3LYP_in_eV": 8.49}, "structure": {"cell": {"a": 4.843, "b": 5.799, "c": 5.168, "beta": 91.31}, "sites": [["In", "2e", 0, 0.1772, 0.25], ["Ta", "2f", 0.5, 0.6733, 0.25], ["O", "4g", 0.2404, 0.1202, 0.5994], ["O", "4g", 0.2856, 0.3969, 0.0633]], "relaxed_in": "r²SCAN", "starting_structure": "a measured one from the Crystallography Open Database"}, "notes_on_the_results": {"notes": ["Band gap (CAM-B3LYP): 8.49 eV, indirect, from a point near k = (0.33, 0, −0.26) to a point near k = (0.13, 0, 0.45). The least direct gap is 8.65 eV, at a point near k = (0.09, 0, 0.4). r²SCAN's own gap is 4.26 eV, and its least direct gap is 4.45 eV. Here k is in the reciprocal axes of the conventional cell."]}, "run_times": {"this_calculation": ["CAM-B3LYP single point (12 atoms, 36 k-points): 19 s on 16 vCPUs (AMD EPYC).", "The DFT code, double-range-separated hybrid single point with band energies (12 atoms, 36 k-points, bands at 13 k-points): 41 s on 16 vCPUs (AMD EPYC).", "Together these used 16 vCPU-minutes."]}}